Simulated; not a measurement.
{"formula": "Hg0.886Cd0.114Te", "space_group": "F-43m", "property": "random alloy", "of": {"alloy": "Hg1-xCdxTe", "x": 0.114}, "method": {"name": "r²SCAN+rVV10 on a special quasirandom cell of 70 atoms, at 0 K and without the entropy of mixing; the gap is HSE06's without spin–orbit coupling, self-consistent on one k-point, plus what a dense mesh adds in the end members, and with degenerate band edges averaged", "program": "The DFT code, and icet 4.0 for the arrangement", "known_error": "In our tests on 14 alloys of tetrahedral semiconductors, the gap (with spin–orbit coupling, where that was calculated) was on average 0.2 eV narrower than the measured one (mostly at low temperature); and six alloys' interaction parameters lay on average 0.03 eV from those fitted to phase diagrams, usually above."}, "notes": ["The gap with spin–orbit coupling is HSE06's, less the 0.25 eV that the coupling takes from the end members' gaps in r²SCAN+rVV10, in proportion.", "HgTe's gap counts as negative, since its bands are inverted.", "The cell holds only 4 Cd atoms, so it is a rough stand-in for a random alloy, above all for the bowing.", "The distances are means over each shared site's 4 nearest atoms.", "The formation energy is relative to hcp Cd, solid Hg and trigonal Te.", "Our list of phases has no other structure of this formula, so none was compared."], "structure": {"cell": {"a": 6.525}, "sites": [[{"Hg": 0.886, "Cd": 0.114}, "4a", 0, 0, 0], ["Te", "4c", 0.25, 0.25, 0.25]], "relaxed_in": "r²SCAN+rVV10", "starting_structure": "one between the relaxed HgTe and CdTe, both begun in the structure of HgTe, which is a measured one from the Crystallography Open Database"}, "values": {"band_gap_eV": 0.09, "band_gap_with_spin_orbit_eV": 0, "gap_type": "direct", "valence_top_at": "Γ", "conduction_bottom_at": "Γ", "bowing_at_this_x_eV": 0.04, "end_members_gaps_in_this_structure_eV": {"HgTe": -0.09, "CdTe": 1.57}, "mixing_energy_meV_per_atom": 1.5, "interaction_parameter_eV_per_shared_site": 0.03, "formation_energy_eV_per_atom": -0.2, "density_g_per_cm3": 7.61, "volume_Å3_per_atom": 34.72, "volume_above_vegards_law_percent": 0.0, "mean_nearest_neighbour_distances_Å": {"Hg–Te": 2.83, "Cd–Te": 2.82}}, "ground_state": {"method": "r²SCAN+rVV10", "program": "dft", "energy_above_hull_meV_per_atom": 2}, "notes_on_the_results": {"notes": ["With the coupling the bands are inverted, the s-like level lying 0.16 eV below the p-like top.", "The structure is the supercell's average, in HgTe's symmetry, and the atoms lie up to 0.01 Å from its sites. A learned potential took the relaxation's first steps, and DFT finished it."]}, "run_times": {"this_property": ["r²SCAN+rVV10 single point, 8 runs (2 atoms): from 2 s (8×8×8 k-mesh) to 38 s (9×9×9 k-mesh, spin-polarised, light settings) on 4 vCPUs, summing to 88 s.", "r²SCAN+rVV10 relaxation, 3 runs (2 atoms): from 6 s (5×5×5 k-mesh, 5 steps) to 98 s (11×11×11 k-mesh, 7 steps) on 4 vCPUs, summing to 2.0 min.", "r²SCAN+rVV10 relaxation (70 atoms, 2×2×2 k-mesh, 4 steps): 8.1 min on 16 vCPUs (AMD EPYC).", "r²SCAN+rVV10 single point with band energies, 7 runs (2 atoms): from 2 s (5×5×5 k-mesh, bands at 2 k-points) to 19 s (9×9×9 k-mesh, bands at 108 k-points) on 4 vCPUs, summing to 51 s.", "r²SCAN+rVV10 single point with band energies (70 atoms, 1 k-point, bands at 1 k-point): 67 s on 16 vCPUs (AMD EPYC).", "r²SCAN+rVV10 single point with density of states (2 atoms, 2,000 k-points): 17 s on 4 vCPUs (Intel Xeon).", "r²SCAN+rVV10+SOC single point with density of states (2 atoms, 2,000 k-points): 9 s on 16 vCPUs (Intel Xeon).", "r²SCAN+rVV10+SOC single point with band energies, 3 runs (2 atoms): from 13 s (35 k-points, bands at 1 k-point) to 50 s (2,000 k-points, bands at 8 k-points) on 4 vCPUs (Intel Xeon), summing to 77 s.", "The learned potential PET-MAD, relaxations of the shaken end members, with the choice of their supercell (70 atoms): 30 s on 4 vCPUs (Intel Xeon).", "HSE06 single point with band energies, 4 runs (2 atoms, bands at 1 k-point): from 8 s to 21 s (both of those: 6×6×6 k-mesh) on 16 vCPUs, summing to 57 s.", "icet and the learned potential PET-MAD, search for a special quasirandom structure, and its relaxation to start DFT from (70 atoms): 16 s on 4 vCPUs (AMD EPYC).", "HSE06 single point with unfolded bands (70 atoms, 1 k-point, bands at 1 k-point): 24 min on 32 vCPUs (Intel Xeon).", "Together these used 16 vCPU-hours.", "Of these, the runs added for a random alloy's supercell used 16 vCPU-hours.", "Its runs, timed or not, include those on its pure end members."]}}